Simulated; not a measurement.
{"formula": "Ho2Al", "space_group": "Pnma", "property": "electric field gradients and quadrupole couplings", "method": {"name": "r²SCAN", "program": "our DFT code", "known_error": "In our tests on 74 crystals, 83 quadrupole couplings of various elements lay typically 10% from the measured ones, and within 25% four times in five, though small ones can be far off."}, "notes": ["The gradients are for atoms at rest. Vzz is the tensor's principal value of largest size. A coupling is the size of eQVzz/h, for the isotope's tabulated quadrupole moment Q (Stone, IAEA, INDC(NDS)-0833, 2021). A site's number counts its element's sites in the structure's order.", "In our tests on five metals of lanthanides with 4f in the core, each relaxed in both codes, our DFT code's and VASP's gradients at atoms other than the lanthanide and Pt differed by up to a quarter, and small ones and their asymmetries by more.", "Any hyperfine field from the 4f moments of Ho is left out.", "The remaining notes are on the crystal's structure and ground state.", "Ho is calculated as trivalent, with its 4f electrons held in the core, so their moment and levels are left out. Its PAW file is pslibrary's, regenerated with an added f projector that was set by agreement with VASP."], "caution": "The crystal's structure or ground state is in some doubt; see the notes after the results.", "values": {"sites": {"Ho1": {"Vzz_1e21_V_per_m2": null}, "Ho2": {"Vzz_1e21_V_per_m2": null}, "Al": {"Vzz_1e21_V_per_m2": -1.0, "asymmetry": 0.53, "Vzz_axis": "along b", "isotope": "27Al", "quadrupole_coupling_size_MHz": 3.54, "highest_NQR_line_MHz": 1.01}}}, "structure": {"cell": {"a": 6.509, "b": 5.059, "c": 9.363}, "sites": [["Ho", "4c", 0.026, 0.25, 0.2098], ["Ho", "4c", 0.1903, 0.25, 0.5732], ["Al", "4c", 0.2108, 0.25, 0.8969]], "relaxed_in": "r²SCAN", "starting_structure": "a calculated one from the Materials Project"}, "ground_state": {"method": "r²SCAN", "program": "our DFT code", "energy_above_hull_meV_per_atom": 0, "magnetic_order_without_4f_moments": "none"}, "notes_on_the_results": {"notes": ["In 10²¹ V/m², Vzz comes out as +6.7 (asymmetry 0.32) at Ho1 and +3.48 (asymmetry 0.80) at Ho2. That isn't given as a value, since the 4f electrons are frozen as a round shell, which leaves out their own gradient.", "By Löwdin's projections, Al's p orbital along the axis of Vzz holds 0.89 electrons, and the two across it 0.83 each on average. These counts move charge from anions to cations, so they compare only between sites with like neighbours, and to about 0.03 electron. In our tests an imbalance of under 0.2 electron followed the gradient poorly.", "The remaining notes are on the crystal's structure and ground state.", "Learned potentials relaxed some other structures of this formula and put them higher, and DFT didn't calculate them, so one may still be lower."]}, "run_times": {"this_property": ["Our DFT code, r²SCAN single point with electric field gradients, 2 runs (12 atoms): 8 s (280 k-points) and 14 s (630 k-points) on 16 vCPUs (AMD EPYC).", "Our DFT code, r²SCAN single point (12 atoms, 280 k-points): 10 s on 16 vCPUs (AMD EPYC).", "Together these used 8.5 vCPU-minutes."]}}